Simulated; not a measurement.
{"formula": "Na2Ge2S5", "space_group": "Cmcm", "property": "band gap under pressure", "method": {"name": "r²SCAN, from cells of slightly less and more volume with the shape and atoms relaxed, at 0 K", "program": "dft", "known_error": "In our tests of r²SCAN on nine mostly stiff crystals without moments, the gap's dE/d ln V was on average 1.0 eV from the measured one and its dE/dP 7 meV per GPa, though a soft crystal's error per GPa can be many times that."}, "notes": ["The remaining notes are on the crystal's structure and ground state.", "A real form can lie above another if it is made at high pressure or temperature. DFT can also misrank two forms, as r²SCAN puts rutile above anatase, and hcp Co above bcc.", "The gap in r²SCAN is typically 20 to 30% too narrow, by our tests."], "caution": "The crystal's structure or ground state is in some doubt; see the notes after the results.", "values": {"gap_slope_with_pressure_meV_per_GPa": -125, "gap_slope_with_log_volume_eV": 2.52, "least_direct_gap_slope_with_log_volume_eV": 2.18, "hydrostatic_bulk_modulus_GPa": 20.1}, "structure": {"cell": {"a": 12.898, "b": 12.924, "c": 10.589}, "sites": [["Na", "8e", 0.1486, 0, 0], ["Na", "8g", 0.1635, 0.2524, 0.25], ["Ge", "8f", 0, 0.2554, 0.5807], ["Ge", "8g", 0.1384, 0.546, 0.25], ["S", "4c", 0, 0.4436, 0.25], ["S", "4c", 0, 0.8462, 0.25], ["S", "8f", 0, 0.1571, 0.0829], ["S", "8g", 0.2255, 0.9522, 0.25], ["S", "16h", 0.1446, 0.3524, 0.5779]], "relaxed_in": "r²SCAN", "starting_structure": "a measured one from the Crystallography Open Database"}, "ground_state": {"method": "r²SCAN", "program": "dft", "energy_above_hull_meV_per_atom": 7, "band_gap_eV": 3.08, "magnetic_order": "none"}, "notes_on_the_results": {"notes": ["With 2% less and more volume (steps of 0.02 in ln V), and the shape and atoms relaxed, the pressure changes by +0.43 and −0.38 GPa, which is a bulk modulus of 20.1 GPa. Each 1% of volume changes a by 0.25%, b by 0.42% and c by 0.33%.", "The r²SCAN gap changes by −53 meV when squeezed and by +48 meV when stretched, so dE/d ln V is 2.52 eV and dE/dP is −125.2 meV per GPa.", "The least direct gap changes by −45 meV when squeezed and by +42 meV when stretched, so its dE/d ln V is 2.18 eV and its dE/dP is −108.6 meV per GPa.", "The remaining notes are on the crystal's structure and ground state.", "The crystal lies 7 meV per atom above another structure of this formula, one built by analogy with a form of Na₂Ge₂Se₅, in space group Pna2_1."]}, "run_times": {"this_property": ["r²SCAN relaxation in a fixed cell, 8 runs (36 atoms, 48 k-points): from 20 s (4 steps) to 2.0 min (5 steps) on 16 vCPUs, summing to 5.7 min.", "r²SCAN single point with band energies, 3 runs (36 atoms, 16 k-points): from 8 s (bands at 12 k-points) to 17 s (bands at 13 k-points) on 16 vCPUs, summing to 39 s.", "Together these used 1.7 vCPU-hours."]}}